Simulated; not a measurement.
{"material": "amorphous Ge₀.₉Ga₀.₁O₁.₉₅ on 4H-SiC", "family": "amorphous insulators on GaN and silicon carbide", "design": {"channel": "4H-SiC", "host": "Ge", "guest": "Ga", "share": 0.1, "nitrogen": 0}, "what": "one periodic stack of amorphous Ge₀.₉Ga₀.₁O₁.₉₅ and 4H-SiC(0001), with two interfaces", "formula": "Ga4C120Ge33H24O84Si120", "method": "Quenched from the melt with the learned potential PET-MAD, and partly relaxed in r²SCAN with the channel's inner planes held. The barriers use this stack's line-up, HSE06 edges for the channel, and dielectric-dependent PBE0 edges for the vibrating glass. The channel is two mirrored halves, whose backs are capped with hydrogen and face each other across a gap.", "check_against_measurements": {"summary": "Barriers for holes were compared with 18 photoemission values from three groups, mostly of simple oxides on GaN. A change of insulator within one group's values was 0.63 eV off, against 1.03 eV for predicting no change, but among the metal oxides alone it was hardly better than predicting no change. Barriers for electrons failed the same check (1.6 eV off, no better than no change), and oxynitrides, the interface's own dipole and the other properties are unchecked.", "properties": {"barrier for holes": {"bar": "missed, with an error in a change of 0.63 eV, where 0.5 was allowed and predicting no change gives 1.03", "least_change_taken_as_resolved": "0.65 eV"}}, "failed": {"barrier for electrons": "an error in a change of 1.63 eV, against a bar of 0.50 and 1.60 for predicting no change"}}, "known_limit": "Against 12 measured cases on GaN and SiC, ten of this method's conduction edges were within about 0.8 eV, as often high as low. MgO's was about 3 eV too low, and that of an oxide of Al and Ti 1.5 eV too high. So a change in the barrier for electrons between insulators was no better than predicting none.", "caveats": ["By our own rule, a cell is partly crystallised if its cations' strongest Bragg peak is over half a perfect crystal's. Glassy ones have 0.15 to 0.4 of it, and some lie between.", "The hybrid's gaps of these glasses can miss those of real films by about 2 eV either way. Silica's is 9.9 eV against a measured 8.9 (Afanas'ev and Stesmans, 2000), and MgO's barriers on GaN are 2.3 eV for holes and 0.1 for electrons, against a measured 1.2 and 2.8 (Supardan and colleagues, 2019)."], "quench_ps": 13.8, "partly_crystallised": false, "strongest_bragg_peak_of_the_cations": 0.233, "barriers_ev": {"electrons": -0.148, "holes": 3.637}, "r2scan_gap_at_one_k_point_ev": 1.534, "largest_force_left_ev_angstrom": 0.054, "structure_from_learned_potential": {"lattice_angstrom": [[9.228, 5.328, 0.0], [-9.228, 5.328, 0.0], [0.0, 0.0, 46.677]], "sites_fractional": [["Si", 1.0, 0.501, 0.5871], ["Si", 0.1637, 0.8326, 0.5872], ["Si", 0.0024, 0.0043, 0.5874], ["Si", 0.1685, 0.3345, 0.5887], ["Si", 0.33, 0.6694, 0.5876], ["Si", 0.3351, 0.1703, 0.5882], ["Si", 0.5051, 0.5171, 0.5911], ["Si", 0.6701, 0.8373, 0.5849], ["Si", 0.5047, 0.0037, 0.588], ["Si", 0.668, 0.3397, 0.5878], ["Si", 0.8374, 0.6704, 0.5867], ["Si", 0.8333, 0.1705, 0.5874], ["C", 0.1653, 0.6677, 0.5734], ["C", 0.335, 0.0007, 0.5751], ["C", 0.1687, 0.1698, 0.5733], ["C", 0.3341, 0.5042, 0.5752], ["C", 0.4993, 0.8345, 0.5738], ["C", 0.5015, 0.3424, 0.5759], ["C", 0.6708, 0.6705, 0.5735], ["C", 0.8359, 0.0058, 0.5735], ["C", 0.6674, 0.1708, 0.5737], ["C", 0.8352, 0.5031, 0.5733], ["C", 0.0011, 0.837, 0.5733], ["C", 0.0012, 0.3347, 0.5744], ["Si", 0.1663, 0.6666, 0.5332], ["Si", 0.3336, 0.0002, 0.534], ["Si", 0.1671, 0.1673, 0.5335], ["Si", 0.3337, 0.5003, 0.5342], ["Si", 0.4993, 0.8334, 0.5333], ["Si", 0.5, 0.3358, 0.5345], ["Si", 0.6669, 0.6663, 0.5333], ["Si", 0.8343, 0.0016, 0.5332], ["Si", 0.6666, 0.1673, 0.5335], ["Si", 0.8335, 0.5003, 0.5332], ["Si", 0.0002, 0.8341, 0.5332], ["Si", 0.0002, 0.3332, 0.5337], ["C", 0.1667, 0.5, 0.5198], ["C", 0.3333, 0.8333, 0.5198], ["C", 0.1667, 1.0, 0.5198], ["C", 0.3333, 0.3333, 0.5198], ["C", 0.5, 0.6667, 0.5198], ["C", 0.5, 0.1667, 0.5198], ["C", 0.6667, 0.5, 0.5198], ["C", 0.8333, 0.8333, 0.5198], ["C", 0.6667, 1.0, 0.5198], ["C", 0.8333, 0.3333, 0.5198], ["C", 0.0, 0.6667, 0.5198], ["C", 0.0, 0.1667, 0.5198], ["Si", 0.1667, 0.5, 0.4792], ["Si", 0.3333, 0.8333, 0.4792], ["Si", 0.1667, 1.0, 0.4792], ["Si", 0.3333, 0.3333, 0.4792], ["Si", 0.5, 0.6667, 0.4792], ["Si", 0.5, 0.1667, 0.4792], ["Si", 0.6667, 0.5, 0.4792], ["Si", 0.8333, 0.8333, 0.4792], ["Si", 0.6667, 1.0, 0.4792], ["Si", 0.8333, 0.3333, 0.4792], ["Si", 0.0, 0.6667, 0.4792], ["Si", 0.0, 0.1667, 0.4792], ["C", 0.1667, 0.6667, 0.4657], ["C", 0.3333, 0.0, 0.4657], ["C", 0.1667, 0.1667, 0.4657], ["C", 0.3333, 0.5, 0.4657], ["C", 0.5, 0.8333, 0.4657], ["C", 0.5, 0.3333, 0.4657], ["C", 0.6667, 0.6667, 0.4657], ["C", 0.8333, 0.0, 0.4657], ["C", 0.6667, 0.1667, 0.4657], ["C", 0.8333, 0.5, 0.4657], ["C", 0.0, 0.8333, 0.4657], ["C", 0.0, 0.3333, 0.4657], ["Si", 0.1667, 0.6667, 0.4253], ["Si", 0.3333, 0.0, 0.4253], ["Si", 0.1667, 0.1667, 0.4253], ["Si", 0.3333, 0.5, 0.4253], ["Si", 0.5, 0.8333, 0.4253], ["Si", 0.5, 0.3333, 0.4253], ["Si", 0.6667, 0.6667, 0.4253], ["Si", 0.8333, 0.0, 0.4253], ["Si", 0.6667, 0.1667, 0.4253], ["Si", 0.8333, 0.5, 0.4253], ["Si", 0.0, 0.8333, 0.4253], ["Si", 0.0, 0.3333, 0.4253], ["C", 1.0, 0.5, 0.4119], ["C", 0.1667, 0.8333, 0.4119], ["C", 0.0, 0.0, 0.4119], ["C", 0.1667, 0.3333, 0.4119], ["C", 0.3333, 0.6667, 0.4119], ["C", 0.3333, 0.1667, 0.4119], ["C", 0.5, 0.5, 0.4119], ["C", 0.6667, 0.8333, 0.4119], ["C", 0.5, 1.0, 0.4119], ["C", 0.6667, 0.3333, 0.4119], ["C", 0.8333, 0.6667, 0.4119], ["C", 0.8333, 0.1667, 0.4119], ["Si", 1.0, 0.5, 0.3713], ["Si", 0.1667, 0.8333, 0.3713], ["Si", 0.0, 0.0, 0.3713], ["Si", 0.1667, 0.3333, 0.3713], ["Si", 0.3333, 0.6667, 0.3713], ["Si", 0.3333, 0.1667, 0.3713], ["Si", 0.5, 0.5, 0.3713], ["Si", 0.6667, 0.8333, 0.3713], ["Si", 0.5, 1.0, 0.3713], ["Si", 0.6667, 0.3333, 0.3713], ["Si", 0.8333, 0.6667, 0.3713], ["Si", 0.8333, 0.1667, 0.3713], ["C", 0.1667, 0.6667, 0.3578], ["C", 0.3333, 0.0, 0.3578], ["C", 0.1667, 0.1667, 0.3578], ["C", 0.3333, 0.5, 0.3578], ["C", 0.5, 0.8333, 0.3578], ["C", 0.5, 0.3333, 0.3578], ["C", 0.6667, 0.6667, 0.3578], ["C", 0.8333, 0.0, 0.3578], ["C", 0.6667, 0.1667, 0.3578], ["C", 0.8333, 0.5, 0.3578], ["C", 0.0, 0.8333, 0.3578], ["C", 0.0, 0.3333, 0.3578], ["H", 0.1667, 0.6667, 0.3349], ["H", 0.3333, 0.0, 0.3349], ["H", 0.1667, 0.1667, 0.3349], ["H", 0.3333, 0.5, 0.3349], ["H", 0.5, 0.8333, 0.3349], ["H", 0.5, 0.3333, 0.3349], ["H", 0.6667, 0.6667, 0.3349], ["H", 0.8333, 0.0, 0.3349], ["H", 0.6667, 0.1667, 0.3349], ["H", 0.8333, 0.5, 0.3349], ["H", 0.0, 0.8333, 0.3349], ["H", 0.0, 0.3333, 0.3349], ["Si", 0.9929, 0.4957, 0.9996], ["Si", 0.1689, 0.8397, 0.9987], ["Si", 0.9943, 0.9948, 0.9982], ["Si", 0.1626, 0.3334, 0.0005], ["Si", 0.3302, 0.6604, 0.9984], ["Si", 0.3379, 0.1788, 0.9991], ["Si", 0.5037, 0.5033, 0.0022], ["Si", 0.6647, 0.8323, 0.0001], ["Si", 0.4958, 0.0009, 0.9991], ["Si", 0.665, 0.3316, 0.0015], ["Si", 0.8322, 0.6654, 0.0014], ["Si", 0.8303, 0.1644, 0.0008], ["C", 0.164, 0.6664, 0.0112], ["C", 0.3333, 0.0061, 0.0128], ["C", 0.163, 0.1644, 0.0117], ["C", 0.3322, 0.4984, 0.0139], ["C", 0.4959, 0.832, 0.0118], ["C", 0.5022, 0.3359, 0.0146], ["C", 0.668, 0.6697, 0.0149], ["C", 0.832, 0.9993, 0.0132], ["C", 0.6634, 0.1637, 0.0138], ["C", 0.831, 0.4988, 0.0141], ["C", 0.0008, 0.8338, 0.0132], ["C", 0.9964, 0.3326, 0.0141], ["Si", 0.1661, 0.6666, 0.053], ["Si", 0.3333, 0.0014, 0.0535], ["Si", 0.1657, 0.1656, 0.0532], ["Si", 0.333, 0.5, 0.054], ["Si", 0.4991, 0.8329, 0.0532], ["Si", 0.5003, 0.3334, 0.0545], ["Si", 0.667, 0.6675, 0.0545], ["Si", 0.8334, 0.9999, 0.0538], ["Si", 0.6657, 0.1657, 0.0541], ["Si", 0.8331, 0.4999, 0.0543], ["Si", 0.0007, 0.8339, 0.0537], ["Si", 0.9994, 0.3333, 0.0541], ["C", 0.1667, 0.5, 0.0673], ["C", 0.3333, 0.8333, 0.0673], ["C", 0.1667, 1.0, 0.0673], ["C", 0.3333, 0.3333, 0.0673], ["C", 0.5, 0.6667, 0.0673], ["C", 0.5, 0.1667, 0.0673], ["C", 0.6667, 0.5, 0.0673], ["C", 0.8333, 0.8333, 0.0673], ["C", 0.6667, 1.0, 0.0673], ["C", 0.8333, 0.3333, 0.0673], ["C", 0.0, 0.6667, 0.0673], ["C", 0.0, 0.1667, 0.0673], ["Si", 0.1667, 0.5, 0.1079], ["Si", 0.3333, 0.8333, 0.1079], ["Si", 0.1667, 1.0, 0.1079], ["Si", 0.3333, 0.3333, 0.1079], ["Si", 0.5, 0.6667, 0.1079], ["Si", 0.5, 0.1667, 0.1079], ["Si", 0.6667, 0.5, 0.1079], ["Si", 0.8333, 0.8333, 0.1079], ["Si", 0.6667, 1.0, 0.1079], ["Si", 0.8333, 0.3333, 0.1079], ["Si", 0.0, 0.6667, 0.1079], ["Si", 0.0, 0.1667, 0.1079], ["C", 0.1667, 0.6667, 0.1214], ["C", 0.3333, 0.0, 0.1214], ["C", 0.1667, 0.1667, 0.1214], ["C", 0.3333, 0.5, 0.1214], ["C", 0.5, 0.8333, 0.1214], ["C", 0.5, 0.3333, 0.1214], ["C", 0.6667, 0.6667, 0.1214], ["C", 0.8333, 0.0, 0.1214], ["C", 0.6667, 0.1667, 0.1214], ["C", 0.8333, 0.5, 0.1214], ["C", 0.0, 0.8333, 0.1214], ["C", 0.0, 0.3333, 0.1214], ["Si", 0.1667, 0.6667, 0.1618], ["Si", 0.3333, 0.0, 0.1618], ["Si", 0.1667, 0.1667, 0.1618], ["Si", 0.3333, 0.5, 0.1618], ["Si", 0.5, 0.8333, 0.1618], ["Si", 0.5, 0.3333, 0.1618], ["Si", 0.6667, 0.6667, 0.1618], ["Si", 0.8333, 0.0, 0.1618], ["Si", 0.6667, 0.1667, 0.1618], ["Si", 0.8333, 0.5, 0.1618], ["Si", 0.0, 0.8333, 0.1618], ["Si", 0.0, 0.3333, 0.1618], ["C", 1.0, 0.5, 0.1752], ["C", 0.1667, 0.8333, 0.1752], ["C", 0.0, 0.0, 0.1752], ["C", 0.1667, 0.3333, 0.1752], ["C", 0.3333, 0.6667, 0.1752], ["C", 0.3333, 0.1667, 0.1752], ["C", 0.5, 0.5, 0.1752], ["C", 0.6667, 0.8333, 0.1752], ["C", 0.5, 1.0, 0.1752], ["C", 0.6667, 0.3333, 0.1752], ["C", 0.8333, 0.6667, 0.1752], ["C", 0.8333, 0.1667, 0.1752], ["Si", 1.0, 0.5, 0.2158], ["Si", 0.1667, 0.8333, 0.2158], ["Si", 0.0, 0.0, 0.2158], ["Si", 0.1667, 0.3333, 0.2158], ["Si", 0.3333, 0.6667, 0.2158], ["Si", 0.3333, 0.1667, 0.2158], ["Si", 0.5, 0.5, 0.2158], ["Si", 0.6667, 0.8333, 0.2158], ["Si", 0.5, 1.0, 0.2158], ["Si", 0.6667, 0.3333, 0.2158], ["Si", 0.8333, 0.6667, 0.2158], ["Si", 0.8333, 0.1667, 0.2158], ["C", 0.1667, 0.6667, 0.2293], ["C", 0.3333, 0.0, 0.2293], ["C", 0.1667, 0.1667, 0.2293], ["C", 0.3333, 0.5, 0.2293], ["C", 0.5, 0.8333, 0.2293], ["C", 0.5, 0.3333, 0.2293], ["C", 0.6667, 0.6667, 0.2293], ["C", 0.8333, 0.0, 0.2293], ["C", 0.6667, 0.1667, 0.2293], ["C", 0.8333, 0.5, 0.2293], ["C", 0.0, 0.8333, 0.2293], ["C", 0.0, 0.3333, 0.2293], ["H", 0.1667, 0.6667, 0.2522], ["H", 0.3333, 0.0, 0.2522], ["H", 0.1667, 0.1667, 0.2522], ["H", 0.3333, 0.5, 0.2522], ["H", 0.5, 0.8333, 0.2522], ["H", 0.5, 0.3333, 0.2522], ["H", 0.6667, 0.6667, 0.2522], ["H", 0.8333, 0.0, 0.2522], ["H", 0.6667, 0.1667, 0.2522], ["H", 0.8333, 0.5, 0.2522], ["H", 0.0, 0.8333, 0.2522], ["H", 0.0, 0.3333, 0.2522], ["O", 0.825, 0.1775, 0.6237], ["O", 0.5767, 0.198, 0.7281], ["O", 0.6723, 0.2229, 0.787], ["Ge", 0.3578, 0.5725, 0.7037], ["O", 0.6681, 0.3231, 0.966], ["O", 0.3367, 0.7174, 0.8647], ["Ge", 0.6062, 0.7371, 0.6487], ["Ge", 0.3291, 0.3255, 0.8359], ["O", 0.7324, 0.7863, 0.7528], ["Ge", 0.1584, 0.855, 0.7438], ["O", 0.7157, 0.694, 0.6697], ["O", 0.8307, 0.6681, 0.9665], ["Ge", 0.2397, 0.4828, 0.9413], ["Ge", 0.3056, 0.0907, 0.8827], ["O", 0.3247, 0.6404, 0.9635], ["O", 0.8167, 0.9753, 0.7984], ["O", 0.0855, 0.9374, 0.7672], ["Ge", 0.7593, 0.2949, 0.8192], ["O", 0.231, 0.2508, 0.7971], ["Ge", 0.1942, 0.2331, 0.7045], ["O", 0.3257, 0.164, 0.6226], ["O", 0.4979, 0.3657, 0.8208], ["O", 0.5531, 0.8948, 0.7712], ["Ga", 0.9876, 0.4875, 0.896], ["O", 0.6948, 0.6583, 0.8074], ["Ge", 0.0537, 0.0122, 0.8484], ["O", 0.1262, 0.4951, 0.9179], ["O", 0.6732, 0.8261, 0.9652], ["O", 0.6837, 0.8559, 0.6195], ["O", 0.5925, 0.9886, 0.896], ["O", 0.3147, 0.6772, 0.8019], ["Ge", 0.8137, 0.8072, 0.9495], ["O", 0.4258, 0.0804, 0.6738], ["Ge", 0.6646, 0.514, 0.8306], ["O", 0.2526, 0.2366, 0.7406], ["O", 0.8446, 0.6719, 0.6222], ["O", 0.1125, 0.2075, 0.8456], ["O", 0.7165, 0.2169, 0.6698], ["O", 0.443, 0.6792, 0.6714], ["O", 0.9249, 0.5579, 0.6692], ["O", 0.2772, 0.8439, 0.7674], ["O", 0.5206, 0.0059, 0.6232], ["O", 0.5864, 0.3844, 0.6808], ["O", 0.3604, 0.2165, 0.9644], ["O", 0.3585, 0.2617, 0.8692], ["Ge", 0.2373, 0.9627, 0.6802], ["Ge", 0.9924, 0.7298, 0.6451], ["Ge", 0.6519, 0.5572, 0.6949], ["O", 0.0431, 0.8565, 0.6723], ["O", 0.3761, 0.9986, 0.8639], ["O", 0.969, 0.9683, 0.963], ["Ge", 0.7328, 0.5791, 0.9], ["O", 0.6766, 0.2237, 0.8539], ["Ga", 0.8335, 0.3826, 0.6437], ["O", 0.4856, 0.0058, 0.9638], ["O", 0.9976, 0.4994, 0.6223], ["O", 0.3607, 0.1011, 0.9186], ["O", 0.7934, 0.587, 0.7178], ["O", 0.3438, 0.4238, 0.9223], ["O", 0.3233, 0.6785, 0.6227], ["O", 0.1801, 0.0151, 0.8237], ["Ge", 0.2214, 0.0758, 0.7877], ["Ge", 0.2545, 0.3635, 0.7657], ["O", 0.0089, 0.0078, 0.6221], ["O", 0.0975, 0.3723, 0.7583], ["Ge", 0.3353, 0.9532, 0.9409], ["O", 0.9072, 0.2661, 0.8165], ["O", 0.1666, 0.3238, 0.6235], ["O", 0.0312, 0.4457, 0.8613], ["O", 0.8084, 0.2957, 0.9119], ["Ga", 0.5979, 0.5938, 0.7576], ["O", 0.6022, 0.4197, 0.9182], ["Ge", 0.7255, 0.1538, 0.883], ["O", 0.5205, 0.5674, 0.6249], ["Ge", 0.9928, 0.2792, 0.849], ["O", 0.8749, 0.8791, 0.8479], ["O", 0.5803, 0.8001, 0.8378], ["O", 0.6223, 0.4393, 0.7645], ["O", 0.1828, 0.8635, 0.9636], ["O", 0.9648, 0.4707, 0.9645], ["O", 0.1463, 0.8122, 0.6223], ["Ge", 0.5702, 0.2197, 0.6911], ["O", 0.3261, 0.4846, 0.841], ["O", 0.8221, 0.168, 0.9654], ["O", 0.6596, 0.9225, 0.668], ["O", 0.2342, 0.985, 0.7175], ["O", 0.535, 0.5832, 0.7181], ["Ge", 0.813, 0.3132, 0.95], ["O", 0.6777, 0.3467, 0.6224], ["Ge", 0.3952, 0.6695, 0.8335], ["Ge", 0.7322, 0.9409, 0.7639], ["O", 0.7637, 0.7474, 0.9146], ["O", 0.8023, 0.4752, 0.8241], ["O", 0.8908, 0.381, 0.72], ["O", 0.2567, 0.8083, 0.6731], ["O", 0.4104, 0.5242, 0.7729], ["O", 0.8138, 0.1089, 0.7469], ["Ge", 0.2754, 0.6723, 0.6582], ["O", 0.0203, 0.2092, 0.7051], ["O", 0.3953, 0.1321, 0.7773], ["O", 0.3407, 0.6648, 0.7336], ["O", 0.1149, 0.9928, 0.8817], ["O", 0.5201, 0.5119, 0.9677], ["Ge", 0.3755, 0.7539, 0.7671], ["O", 0.1864, 0.5421, 0.6852], ["O", 0.1542, 0.338, 0.9659], ["O", 0.3212, 0.4002, 0.6919], ["O", 0.8769, 0.1414, 0.8734], ["O", 0.1976, 0.1273, 0.6761], ["O", 0.3145, 0.8239, 0.9156], ["Ga", 0.169, 0.1651, 0.6379], ["Ge", 0.411, 0.8789, 0.8832], ["Ge", 0.6716, 0.0552, 0.6457], ["O", 0.07, 0.6798, 0.7303], ["Ge", 0.9551, 0.2692, 0.7332], ["O", 0.9016, 0.5927, 0.9006], ["Ge", 0.4556, 0.3753, 0.9414], ["Ge", 0.7404, 0.8294, 0.8217], ["O", 0.6639, 0.5738, 0.8655], ["Ge", 0.5649, 0.2578, 0.7629], ["Ge", 0.9343, 0.5555, 0.7085]]}, "structure_after_r2scan": {"lattice_angstrom": [[9.228, 5.328, 0.0], [-9.228, 5.328, 0.0], [0.0, 0.0, 46.677]], "sites_fractional": [["Si", 1.0, 0.5053, 0.5869], ["Si", 0.1683, 0.8367, 0.5858], ["Si", 0.0016, 0.0017, 0.5869], ["Si", 0.1685, 0.3315, 0.5893], ["Si", 0.3305, 0.6664, 0.5874], ["Si", 0.3349, 0.1699, 0.5881], ["Si", 0.5057, 0.5124, 0.59], ["Si", 0.6689, 0.8353, 0.5847], ["Si", 0.5036, 0.0005, 0.5876], ["Si", 0.669, 0.3368, 0.5879], ["Si", 0.836, 0.6697, 0.5854], ["Si", 0.8324, 0.1683, 0.5878], ["C", 0.1669, 0.6682, 0.5733], ["C", 0.3375, 0.0028, 0.5745], ["C", 0.1681, 0.1684, 0.5732], ["C", 0.3337, 0.5011, 0.5753], ["C", 0.4988, 0.8323, 0.5736], ["C", 0.5027, 0.3401, 0.5758], ["C", 0.6699, 0.6697, 0.5731], ["C", 0.8349, 0.0045, 0.5736], ["C", 0.6676, 0.1685, 0.5739], ["C", 0.8342, 0.5018, 0.573], ["C", 0.0017, 0.8361, 0.5727], ["C", 0.001, 0.3362, 0.576], ["Si", 0.1665, 0.6665, 0.533], ["Si", 0.3342, 0.0006, 0.5336], ["Si", 0.1671, 0.1672, 0.5334], ["Si", 0.3335, 0.4995, 0.5341], ["Si", 0.4991, 0.8328, 0.5332], ["Si", 0.5003, 0.3351, 0.5343], ["Si", 0.6669, 0.6664, 0.5329], ["Si", 0.8339, 0.0014, 0.5331], ["Si", 0.6667, 0.1668, 0.5334], ["Si", 0.8334, 0.5, 0.533], ["Si", 0.0004, 0.834, 0.5328], ["Si", 0.0, 0.3336, 0.534], ["C", 0.1667, 0.5, 0.5198], ["C", 0.3333, 0.8333, 0.5198], ["C", 0.1667, 1.0, 0.5198], ["C", 0.3333, 0.3333, 0.5198], ["C", 0.5, 0.6667, 0.5198], ["C", 0.5, 0.1667, 0.5198], ["C", 0.6667, 0.5, 0.5198], ["C", 0.8333, 0.8333, 0.5198], ["C", 0.6667, 1.0, 0.5198], ["C", 0.8333, 0.3333, 0.5198], ["C", 0.0, 0.6667, 0.5198], ["C", 0.0, 0.1667, 0.5198], ["Si", 0.1667, 0.5, 0.4792], ["Si", 0.3333, 0.8333, 0.4792], ["Si", 0.1667, 1.0, 0.4792], ["Si", 0.3333, 0.3333, 0.4792], ["Si", 0.5, 0.6667, 0.4792], ["Si", 0.5, 0.1667, 0.4792], ["Si", 0.6667, 0.5, 0.4792], ["Si", 0.8333, 0.8333, 0.4792], ["Si", 0.6667, 1.0, 0.4792], ["Si", 0.8333, 0.3333, 0.4792], ["Si", 0.0, 0.6667, 0.4792], ["Si", 0.0, 0.1667, 0.4792], ["C", 0.1667, 0.6667, 0.4657], ["C", 0.3333, 0.0, 0.4657], ["C", 0.1667, 0.1667, 0.4657], ["C", 0.3333, 0.5, 0.4657], ["C", 0.5, 0.8333, 0.4657], ["C", 0.5, 0.3333, 0.4657], ["C", 0.6667, 0.6667, 0.4657], ["C", 0.8333, 0.0, 0.4657], ["C", 0.6667, 0.1667, 0.4657], ["C", 0.8333, 0.5, 0.4657], ["C", 0.0, 0.8333, 0.4657], ["C", 0.0, 0.3333, 0.4657], ["Si", 0.1667, 0.6667, 0.4253], ["Si", 0.3333, 0.0, 0.4253], ["Si", 0.1667, 0.1667, 0.4253], ["Si", 0.3333, 0.5, 0.4253], ["Si", 0.5, 0.8333, 0.4253], ["Si", 0.5, 0.3333, 0.4253], ["Si", 0.6667, 0.6667, 0.4253], ["Si", 0.8333, 0.0, 0.4253], ["Si", 0.6667, 0.1667, 0.4253], ["Si", 0.8333, 0.5, 0.4253], ["Si", 0.0, 0.8333, 0.4253], ["Si", 0.0, 0.3333, 0.4253], ["C", 1.0, 0.5, 0.4119], ["C", 0.1667, 0.8333, 0.4119], ["C", 0.0, 0.0, 0.4119], ["C", 0.1667, 0.3333, 0.4119], ["C", 0.3333, 0.6667, 0.4119], ["C", 0.3333, 0.1667, 0.4119], ["C", 0.5, 0.5, 0.4119], ["C", 0.6667, 0.8333, 0.4119], ["C", 0.5, 1.0, 0.4119], ["C", 0.6667, 0.3333, 0.4119], ["C", 0.8333, 0.6667, 0.4119], ["C", 0.8333, 0.1667, 0.4119], ["Si", 1.0, 0.5, 0.3713], ["Si", 0.1667, 0.8333, 0.3713], ["Si", 0.0, 0.0, 0.3713], ["Si", 0.1667, 0.3333, 0.3713], ["Si", 0.3333, 0.6667, 0.3713], ["Si", 0.3333, 0.1667, 0.3713], ["Si", 0.5, 0.5, 0.3713], ["Si", 0.6667, 0.8333, 0.3713], ["Si", 0.5, 1.0, 0.3713], ["Si", 0.6667, 0.3333, 0.3713], ["Si", 0.8333, 0.6667, 0.3713], ["Si", 0.8333, 0.1667, 0.3713], ["C", 0.1667, 0.6667, 0.3578], ["C", 0.3333, 0.0, 0.3578], ["C", 0.1667, 0.1667, 0.3578], ["C", 0.3333, 0.5, 0.3578], ["C", 0.5, 0.8333, 0.3578], ["C", 0.5, 0.3333, 0.3578], ["C", 0.6667, 0.6667, 0.3578], ["C", 0.8333, 0.0, 0.3578], ["C", 0.6667, 0.1667, 0.3578], ["C", 0.8333, 0.5, 0.3578], ["C", 0.0, 0.8333, 0.3578], ["C", 0.0, 0.3333, 0.3578], ["H", 0.1667, 0.6667, 0.3349], ["H", 0.3333, 0.0, 0.3349], ["H", 0.1667, 0.1667, 0.3349], ["H", 0.3333, 0.5, 0.3349], ["H", 0.5, 0.8333, 0.3349], ["H", 0.5, 0.3333, 0.3349], ["H", 0.6667, 0.6667, 0.3349], ["H", 0.8333, 0.0, 0.3349], ["H", 0.6667, 0.1667, 0.3349], ["H", 0.8333, 0.5, 0.3349], ["H", 0.0, 0.8333, 0.3349], ["H", 0.0, 0.3333, 0.3349], ["Si", 0.9925, 0.4924, 0.9993], ["Si", 0.1676, 0.8351, 0.9987], ["Si", 0.9939, 0.9918, 0.998], ["Si", 0.1624, 0.3301, 0.0005], ["Si", 0.3294, 0.6569, 0.9983], ["Si", 0.3371, 0.175, 0.9987], ["Si", 0.5034, 0.5008, 0.0021], ["Si", 0.6647, 0.8293, 0.9998], ["Si", 0.4956, 0.9969, 0.999], ["Si", 0.6643, 0.3287, 0.0014], ["Si", 0.8318, 0.662, 0.0014], ["Si", 0.8302, 0.1612, 0.0008], ["C", 0.1636, 0.6632, 0.011], ["C", 0.3328, 0.0029, 0.0123], ["C", 0.1628, 0.1616, 0.0115], ["C", 0.332, 0.4958, 0.0138], ["C", 0.4957, 0.8287, 0.0115], ["C", 0.5012, 0.333, 0.0144], ["C", 0.6676, 0.667, 0.0148], ["C", 0.8316, 0.9965, 0.0131], ["C", 0.663, 0.1609, 0.0137], ["C", 0.8308, 0.496, 0.0139], ["C", 0.0004, 0.8309, 0.0131], ["C", 0.9965, 0.3299, 0.0139], ["Si", 0.1658, 0.6657, 0.053], ["Si", 0.3332, 0.0011, 0.0533], ["Si", 0.1656, 0.1649, 0.0532], ["Si", 0.333, 0.4995, 0.054], ["Si", 0.4991, 0.8323, 0.0532], ["Si", 0.5002, 0.3329, 0.0544], ["Si", 0.6669, 0.6671, 0.0545], ["Si", 0.8333, 0.9994, 0.0537], ["Si", 0.6655, 0.1651, 0.054], ["Si", 0.833, 0.4994, 0.0542], ["Si", 0.0006, 0.8334, 0.0536], ["Si", 0.9993, 0.3329, 0.054], ["C", 0.1667, 0.5, 0.0673], ["C", 0.3333, 0.8333, 0.0673], ["C", 0.1667, 1.0, 0.0673], ["C", 0.3333, 0.3333, 0.0673], ["C", 0.5, 0.6667, 0.0673], ["C", 0.5, 0.1667, 0.0673], ["C", 0.6667, 0.5, 0.0673], ["C", 0.8333, 0.8333, 0.0673], ["C", 0.6667, 1.0, 0.0673], ["C", 0.8333, 0.3333, 0.0673], ["C", 0.0, 0.6667, 0.0673], ["C", 0.0, 0.1667, 0.0673], ["Si", 0.1667, 0.5, 0.1079], ["Si", 0.3333, 0.8333, 0.1079], ["Si", 0.1667, 1.0, 0.1079], ["Si", 0.3333, 0.3333, 0.1079], ["Si", 0.5, 0.6667, 0.1079], ["Si", 0.5, 0.1667, 0.1079], ["Si", 0.6667, 0.5, 0.1079], ["Si", 0.8333, 0.8333, 0.1079], ["Si", 0.6667, 1.0, 0.1079], ["Si", 0.8333, 0.3333, 0.1079], ["Si", 0.0, 0.6667, 0.1079], ["Si", 0.0, 0.1667, 0.1079], ["C", 0.1667, 0.6667, 0.1214], ["C", 0.3333, 0.0, 0.1214], ["C", 0.1667, 0.1667, 0.1214], ["C", 0.3333, 0.5, 0.1214], ["C", 0.5, 0.8333, 0.1214], ["C", 0.5, 0.3333, 0.1214], ["C", 0.6667, 0.6667, 0.1214], ["C", 0.8333, 0.0, 0.1214], ["C", 0.6667, 0.1667, 0.1214], ["C", 0.8333, 0.5, 0.1214], ["C", 0.0, 0.8333, 0.1214], ["C", 0.0, 0.3333, 0.1214], ["Si", 0.1667, 0.6667, 0.1618], ["Si", 0.3333, 0.0, 0.1618], ["Si", 0.1667, 0.1667, 0.1618], ["Si", 0.3333, 0.5, 0.1618], ["Si", 0.5, 0.8333, 0.1618], ["Si", 0.5, 0.3333, 0.1618], ["Si", 0.6667, 0.6667, 0.1618], ["Si", 0.8333, 0.0, 0.1618], ["Si", 0.6667, 0.1667, 0.1618], ["Si", 0.8333, 0.5, 0.1618], ["Si", 0.0, 0.8333, 0.1618], ["Si", 0.0, 0.3333, 0.1618], ["C", 1.0, 0.5, 0.1752], ["C", 0.1667, 0.8333, 0.1752], ["C", 0.0, 0.0, 0.1752], ["C", 0.1667, 0.3333, 0.1752], ["C", 0.3333, 0.6667, 0.1752], ["C", 0.3333, 0.1667, 0.1752], ["C", 0.5, 0.5, 0.1752], ["C", 0.6667, 0.8333, 0.1752], ["C", 0.5, 1.0, 0.1752], ["C", 0.6667, 0.3333, 0.1752], ["C", 0.8333, 0.6667, 0.1752], ["C", 0.8333, 0.1667, 0.1752], ["Si", 1.0, 0.5, 0.2158], ["Si", 0.1667, 0.8333, 0.2158], ["Si", 0.0, 0.0, 0.2158], ["Si", 0.1667, 0.3333, 0.2158], ["Si", 0.3333, 0.6667, 0.2158], ["Si", 0.3333, 0.1667, 0.2158], ["Si", 0.5, 0.5, 0.2158], ["Si", 0.6667, 0.8333, 0.2158], ["Si", 0.5, 1.0, 0.2158], ["Si", 0.6667, 0.3333, 0.2158], ["Si", 0.8333, 0.6667, 0.2158], ["Si", 0.8333, 0.1667, 0.2158], ["C", 0.1667, 0.6667, 0.2293], ["C", 0.3333, 0.0, 0.2293], ["C", 0.1667, 0.1667, 0.2293], ["C", 0.3333, 0.5, 0.2293], ["C", 0.5, 0.8333, 0.2293], ["C", 0.5, 0.3333, 0.2293], ["C", 0.6667, 0.6667, 0.2293], ["C", 0.8333, 0.0, 0.2293], ["C", 0.6667, 0.1667, 0.2293], ["C", 0.8333, 0.5, 0.2293], ["C", 0.0, 0.8333, 0.2293], ["C", 0.0, 0.3333, 0.2293], ["H", 0.1667, 0.6667, 0.2522], ["H", 0.3333, 0.0, 0.2522], ["H", 0.1667, 0.1667, 0.2522], ["H", 0.3333, 0.5, 0.2522], ["H", 0.5, 0.8333, 0.2522], ["H", 0.5, 0.3333, 0.2522], ["H", 0.6667, 0.6667, 0.2522], ["H", 0.8333, 0.0, 0.2522], ["H", 0.6667, 0.1667, 0.2522], ["H", 0.8333, 0.5, 0.2522], ["H", 0.0, 0.8333, 0.2522], ["H", 0.0, 0.3333, 0.2522], ["O", 0.8192, 0.1675, 0.6251], ["O", 0.5461, 0.1421, 0.7282], ["O", 0.6648, 0.1786, 0.787], ["Ge", 0.3437, 0.5195, 0.7014], ["O", 0.6671, 0.3189, 0.9658], ["O", 0.3293, 0.693, 0.8636], ["Ge", 0.6105, 0.7139, 0.6488], ["Ge", 0.3232, 0.2955, 0.8352], ["O", 0.7233, 0.73, 0.7513], ["Ge", 0.1445, 0.8026, 0.7433], ["O", 0.7153, 0.6647, 0.6701], ["O", 0.8307, 0.6624, 0.9663], ["Ge", 0.2401, 0.4765, 0.9415], ["Ge", 0.2972, 0.0631, 0.8834], ["O", 0.3215, 0.6356, 0.9632], ["O", 0.8094, 0.9287, 0.7969], ["O", 0.0812, 0.8846, 0.769], ["Ge", 0.748, 0.2545, 0.8194], ["O", 0.2294, 0.2071, 0.7976], ["Ge", 0.171, 0.1805, 0.704], ["O", 0.3245, 0.1643, 0.6225], ["O", 0.4951, 0.341, 0.8213], ["O", 0.5402, 0.823, 0.7712], ["Ga", 0.9853, 0.4698, 0.8956], ["O", 0.7015, 0.6276, 0.8085], ["Ge", 0.041, 0.9838, 0.8501], ["O", 0.1261, 0.4783, 0.9166], ["O", 0.6735, 0.8216, 0.9647], ["O", 0.6764, 0.8466, 0.6199], ["O", 0.5861, 0.9611, 0.8955], ["O", 0.2934, 0.6325, 0.8007], ["Ge", 0.8141, 0.8015, 0.9496], ["O", 0.384, 0.078, 0.6746], ["Ge", 0.6641, 0.483, 0.8317], ["O", 0.2402, 0.1922, 0.7398], ["O", 0.8445, 0.6723, 0.6209], ["O", 0.1033, 0.1778, 0.8454], ["O", 0.6833, 0.1631, 0.6703], ["O", 0.4426, 0.6396, 0.6712], ["O", 0.9023, 0.4747, 0.6744], ["O", 0.2909, 0.811, 0.7608], ["O", 0.5171, 0.9946, 0.6228], ["O", 0.5903, 0.3516, 0.6806], ["O", 0.3598, 0.2108, 0.9638], ["O", 0.3505, 0.2311, 0.8682], ["Ge", 0.2184, 0.9143, 0.6794], ["Ge", 0.9974, 0.688, 0.6377], ["Ge", 0.6511, 0.5237, 0.6942], ["O", 0.0379, 0.7683, 0.6713], ["O", 0.3643, 0.9696, 0.8638], ["O", 0.9687, 0.9635, 0.9627], ["Ge", 0.7347, 0.5672, 0.901], ["O", 0.6665, 0.1889, 0.8542], ["Ga", 0.8102, 0.337, 0.6467], ["O", 0.4855, 0.9953, 0.9634], ["O", 0.9931, 0.5207, 0.6235], ["O", 0.3594, 0.0794, 0.9186], ["O", 0.7826, 0.5484, 0.7193], ["O", 0.3469, 0.4204, 0.9224], ["O", 0.3208, 0.6664, 0.6226], ["O", 0.1548, 0.9664, 0.8252], ["Ge", 0.2109, 0.0255, 0.7898], ["Ge", 0.2432, 0.3156, 0.7659], ["O", 0.0034, 0.0026, 0.6215], ["O", 0.076, 0.3085, 0.763], ["Ge", 0.3331, 0.9331, 0.9412], ["O", 0.8957, 0.2252, 0.818], ["O", 0.164, 0.3153, 0.6241], ["O", 0.0237, 0.4222, 0.8608], ["O", 0.8003, 0.2799, 0.912], ["Ga", 0.5832, 0.5402, 0.7558], ["O", 0.5986, 0.4085, 0.9181], ["Ge", 0.7204, 0.1309, 0.8846], ["O", 0.5253, 0.5566, 0.6242], ["Ge", 0.9875, 0.2531, 0.8505], ["O", 0.8593, 0.8601, 0.8502], ["O", 0.5659, 0.7617, 0.8356], ["O", 0.6049, 0.3863, 0.7639], ["O", 0.1799, 0.8526, 0.9633], ["O", 0.9641, 0.465, 0.964], ["O", 0.1569, 0.8233, 0.6209], ["Ge", 0.5466, 0.1775, 0.6913], ["O", 0.3123, 0.4509, 0.8402], ["O", 0.8213, 0.162, 0.9653], ["O", 0.6511, 0.8889, 0.6684], ["O", 0.1925, 0.9284, 0.7162], ["O", 0.518, 0.5295, 0.7165], ["Ge", 0.8111, 0.3064, 0.9503], ["O", 0.6831, 0.3418, 0.6224], ["Ge", 0.3799, 0.6356, 0.8325], ["Ge", 0.7206, 0.8819, 0.7631], ["O", 0.7674, 0.7374, 0.9145], ["O", 0.7941, 0.4361, 0.8233], ["O", 0.864, 0.3281, 0.7285], ["O", 0.3101, 0.814, 0.6733], ["O", 0.4005, 0.4763, 0.7734], ["O", 0.7931, 0.0462, 0.7454], ["Ge", 0.2875, 0.6556, 0.6589], ["O", 0.0085, 0.1821, 0.7067], ["O", 0.387, 0.083, 0.781], ["O", 0.3122, 0.5876, 0.7339], ["O", 0.1061, 0.9674, 0.8831], ["O", 0.5217, 0.5096, 0.9675], ["Ge", 0.3599, 0.6951, 0.7653], ["O", 0.1855, 0.5158, 0.6832], ["O", 0.1551, 0.3324, 0.9658], ["O", 0.2975, 0.3446, 0.6892], ["O", 0.8762, 0.1236, 0.8765], ["O", 0.1409, 0.063, 0.6751], ["O", 0.3095, 0.8018, 0.9157], ["Ga", 0.1634, 0.1524, 0.6384], ["Ge", 0.4036, 0.8528, 0.8831], ["Ge", 0.662, 0.0171, 0.6445], ["O", 0.0534, 0.6231, 0.7322], ["Ge", 0.936, 0.2176, 0.737], ["O", 0.9018, 0.5768, 0.9004], ["Ge", 0.4563, 0.371, 0.9421], ["Ge", 0.7316, 0.7932, 0.8224], ["O", 0.6685, 0.5533, 0.8658], ["Ge", 0.5495, 0.2057, 0.7634], ["Ge", 0.9105, 0.4946, 0.7117]]}, "definitions": "The barrier for holes is the channel's valence edge less the insulator's, and that for electrons is the insulator's conduction edge less the channel's. By our own rule, the glass's valence edge passes over one filled level for every 20 anions, which in oxides usually puts it 0.2 to 0.7 eV under the highest, and with nitrogen can put it further. Its conduction edge passes over up to as many empty levels that are spread over fewer than ten atoms.", "run_times": ["r²SCAN and HSE06 on the channel's crystal (8 atoms): 8 s on 16 vCPUs (Intel Xeon).", "melt, quench and vibrations of the glass with PET-MAD, 6 runs (115 atoms): 2,161 to 2,364 s each on 4 vCPUs (AMD EPYC).", "r²SCAN relaxation of the glass in the DFT code, 6 runs (115 atoms): 174 to 769 s each on 16 vCPUs (AMD EPYC, Intel Xeon).", "levels of the glass in the DFT code, once with HSE06 and twice with dielectric-dependent PBE0, 6 runs (115 atoms): 509 to 985 s each on 16 vCPUs (AMD EPYC, Intel Xeon).", "melt and quench of the insulator on the channel with PET-MAD, 10 runs (289 atoms): 1,034 to 2,108 s each on 16 vCPUs (AMD EPYC, Intel Xeon).", "r²SCAN relaxation of the stack in the DFT code, 10 runs (385 atoms): 196 to 466 s each on 16 vCPUs (AMD EPYC, Intel Xeon)."]}